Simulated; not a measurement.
{"formula": "La6Ga11NbO28", "space_group": "C2", "property": "Bader charges", "method": {"name": "r²SCAN, with Bader's analysis of the density", "program": "our DFT code", "known_error": "In our tests on over 100 crystals, our DFT code's and VASP's mean charges of an element differed by 0.01 e in the median, and by about 0.3 e at most, in perchlorates, where our DFT code's match a calculation with all the electrons."}, "notes": ["Sites are numbered by element in the order of the structure's list, and are given only where an element's atoms differ by 0.05 e or more.", "A Bader charge is not an oxidation state: in a salt it's usually smaller, and in an alloy it also counts how the atoms share the space.", "Our own script averages the atoms' charges, and gives any maximum of the density on a bond between two like atoms of a non-metal or metalloid to those atoms.", "The remaining notes are on the crystal's structure and ground state.", "In a wide-gap oxide of Ti, V, Nb, Ta, Mo or W, the gap in r²SCAN is typically 0 to 15% below the measured edge of absorption, by our tests."], "caution": "The crystal's structure or ground state is in some doubt; see the notes after the results.", "values": {"mean_charges_e": {"La": 2.24, "Ga": 1.93, "Nb": 2.88, "O": -1.34}, "charges_of_unlike_sites_e": {"Ga1": 2.0, "Ga2": 1.96, "Ga3": 1.96, "Ga4": 1.96, "Ga5": 1.87, "Ga6": 1.87, "O1": -1.34, "O2": -1.3, "O3": -1.3, "O4": -1.36, "O5": -1.34, "O6": -1.36, "O7": -1.34, "O8": -1.3, "O9": -1.36, "O10": -1.36, "O11": -1.36, "O12": -1.36, "O13": -1.36, "O14": -1.36}, "mean_basin_volumes_Å3": {"La": 18.8, "Ga": 8.3, "Nb": 8.9, "O": 14.0}}, "structure": {"cell": {"a": 17.583, "b": 8.239, "c": 10.249, "beta": 125.61}, "sites": [["La", "2a", 0, 0, 0], ["La", "2b", 0, 0.9855, 0.5], ["La", "4c", 0.21, 0.6293, 0.2093], ["La", "4c", 0.2141, 0.6296, 0.7145], ["Ga", "2a", 0, 0.4182, 0], ["Ga", "4c", 0.0039, 0.6563, 0.2448], ["Ga", "4c", 0.1187, 0.2954, 0.363], ["Ga", "4c", 0.1218, 0.3008, 0.8783], ["Ga", "4c", 0.1642, 0.9199, 0.8986], ["Ga", "4c", 0.1688, 0.9156, 0.4028], ["Nb", "2b", 0, 0.4164, 0.5], ["O", "4c", 0.0364, 0.2376, 0.9149], ["O", "4c", 0.0414, 0.2368, 0.4256], ["O", "4c", 0.0687, 0.57, 0.453], ["O", "4c", 0.0695, 0.8009, 0.7272], ["O", "4c", 0.073, 0.5612, 0.9512], ["O", "4c", 0.0771, 0.8004, 0.2244], ["O", "4c", 0.1073, 0.4557, 0.2303], ["O", "4c", 0.1103, 0.445, 0.7265], ["O", "4c", 0.1541, 0.1193, 0.8079], ["O", "4c", 0.1553, 0.1136, 0.3063], ["O", "4c", 0.1655, 0.9141, 0.5755], ["O", "4c", 0.1683, 0.9206, 0.0785], ["O", "4c", 0.2254, 0.3363, 0.5719], ["O", "4c", 0.2311, 0.3375, 0.0806]], "relaxed_in": "r²SCAN", "starting_structure": "a calculated one from the Materials Project"}, "ground_state": {"method": "r²SCAN", "program": "our DFT code", "energy_above_hull_meV_per_atom": 6, "magnetic_order": "none"}, "notes_on_the_results": {"notes": ["The remaining notes are on the crystal's structure and ground state.", "The crystal's relaxation began in space group P1 with 46 atoms in the primitive cell, and ended within 0.03 Å of the higher symmetry of space group C2.", "Learned potentials relaxed some other structures of this formula and put them higher, and DFT didn't calculate them, so one may still be lower."]}, "run_times": {"this_property": ["Our DFT code, r²SCAN single point with Bader charges (46 atoms, 80 k-points): 90 s on 16 vCPUs (AMD EPYC)."]}}